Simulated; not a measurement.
{"formula": "Tm2CdS4", "space_group": "Fd-3m", "property": "phonon spectrum", "method": {"name": "harmonic phonons by finite displacements in r²SCAN", "program": "Our DFT code for the forces and phonopy 4.13 for the interpolation, with our own scripts for the force constants and sums", "known_error": "In our tests of r²SCAN on insulators without moments, the highest optical frequency at Γ, without any longitudinal shift, was typically 1.3% from the measured one (91 crystals) and the entropy at 298 K 1.2% (62), with nine in ten within about 6 and 4%, but one soft polar mode was 30% too low."}, "notes": ["The force constants are from frozen waves at 3 distinct wavevectors, on a superlattice that is at least 15 Å across.", "The LO–TO splitting is from Born charges and ε∞ found by perturbation theory in our DFT code with r²SCAN.", "The sums over the modes are given whether or not the crystal survives to each temperature, and leave out anharmonicity and thermal expansion.", "The sums also lack the part of the 4f electrons that are held in the core.", "An instability between the calculated wavevectors could be missed, as could a weak one to a uniform strain.", "The Debye temperature is that of a Debye spectrum with the same mean frequency, and can lie far from the usual one, which rests on the sound waves.", "The dispersion's lines are in the reciprocal axes of the conventional cell, and run from Γ up to the wave that doubles the primitive cell. A point with * is interpolated, which is least sure for the lowest branches, and can make a real mode imaginary. At ζ = 0 the longitudinal modes have their shift for that direction.", "Our tests of these vibrations against measurement had no crystal with a partly filled 4f shell in the core.", "The remaining notes are on the crystal's structure and ground state.", "Tm is calculated as trivalent, with its 4f electrons held in the core, so their moment and levels are left out. Its PAW file is pslibrary's, regenerated with an added f projector that was set by agreement with VASP.", "Tm's empty 4f level may really lie below the conduction band, and narrow the gap.", "The gap in r²SCAN is typically 20 to 30% too narrow, by our tests."], "caution": "The crystal's structure or ground state is in some doubt; see the notes after the results.", "values": {"has_imaginary_modes": false, "highest_frequency_cm-1": 346, "optical_frequencies_at_gamma_cm-1": [50, 50, 50, 73, 73, 73, 86, 86, 94, 94, 94, 151, 151, 151, 167, 191, 191, 191, 206, 206, 206, 208, 208, 208, 215, 215, 242, 242, 252, 252, 252, 278, 278, 278, 299, 299, 299, 327, 346], "frequencies_at_zone_boundary_cm-1": {"L": [38, 38, 47, 54, 54, 73, 73, 76, 80, 80, 91, 103, 114, 114, 116, 136, 136, 157, 193, 193, 200, 207, 207, 214, 218, 218, 221, 221, 234, 234, 256, 259, 259, 261, 281, 281, 290, 290, 313, 317, 336, 337], "X": [46, 46, 52, 52, 73, 73, 77, 77, 78, 78, 102, 102, 109, 109, 126, 126, 138, 138, 197, 197, 209, 209, 216, 216, 216, 216, 227, 227, 230, 230, 259, 259, 268, 268, 282, 282, 284, 284, 321, 321, 328, 328]}, "dispersion_cm-1": {"(ζ, 0, 0)": {"ζ = 0": [0, 0, 0, 50, 50, 50, 73, 73, 74, 86, 86, 94, 94, 94, 151, 151, 154, 167, 191, 191, 206, 206, 206, 208, 208, 208, 215, 215, 239, 242, 242, 252, 252, 252, 278, 278, 299, 299, 299, 327, 327, 346], "ζ = 1/2*": [34, 34, 51, 51, 59, 60, 72, 78, 78, 78, 82, 96, 96, 106, 142, 142, 144, 157, 195, 195, 207, 208, 208, 209, 213, 213, 218, 219, 234, 239, 247, 257, 257, 260, 280, 280, 294, 294, 308, 324, 325, 343], "ζ = 1": [46, 46, 52, 52, 73, 73, 77, 77, 78, 78, 102, 102, 109, 109, 126, 126, 138, 138, 197, 197, 209, 209, 216, 216, 216, 216, 227, 227, 230, 230, 259, 259, 268, 268, 282, 282, 284, 284, 321, 321, 328, 328]}, "(ζ, ζ, 0)": {"ζ = 0": [0, 0, 0, 50, 50, 50, 73, 73, 74, 86, 86, 94, 94, 94, 151, 151, 154, 167, 191, 191, 206, 206, 206, 208, 208, 208, 215, 215, 239, 242, 242, 252, 252, 252, 278, 278, 299, 299, 299, 327, 327, 346], "ζ = 1/2*": [35, 49, 52, 55, 57, 72, 72, 76, 76, 78, 90, 95, 105, 116, 131, 135, 136, 154, 193, 203, 203, 206, 209, 210, 214, 216, 222, 222, 233, 234, 254, 260, 261, 263, 279, 282, 289, 292, 311, 325, 326, 339], "ζ = 1": [46, 46, 52, 52, 73, 73, 77, 77, 78, 78, 102, 102, 109, 109, 126, 126, 138, 138, 197, 197, 209, 209, 216, 216, 216, 216, 227, 227, 230, 230, 259, 259, 268, 268, 282, 282, 284, 284, 321, 321, 328, 328]}, "(ζ, ζ, ζ)": {"ζ = 0": [0, 0, 0, 50, 50, 50, 73, 73, 74, 86, 86, 94, 94, 94, 151, 151, 154, 167, 191, 191, 206, 206, 206, 208, 208, 208, 215, 215, 239, 242, 242, 252, 252, 252, 278, 278, 299, 299, 299, 327, 327, 346], "ζ = 1/4*": [25, 25, 48, 54, 54, 58, 75, 75, 78, 78, 79, 90, 104, 104, 143, 145, 145, 161, 192, 192, 202, 207, 207, 212, 213, 213, 218, 218, 238, 238, 247, 256, 256, 257, 279, 279, 296, 296, 304, 324, 329, 344], "ζ = 1/2": [38, 38, 47, 54, 54, 73, 73, 76, 80, 80, 91, 103, 114, 114, 116, 136, 136, 157, 193, 193, 200, 207, 207, 214, 218, 218, 221, 221, 234, 234, 256, 259, 259, 261, 281, 281, 290, 290, 313, 317, 336, 337]}}, "density_of_states": {"bin_width_cm-1": 20, "percent_of_modes": [0, 2, 9, 13, 4, 6, 5, 4, 0, 4, 16, 8, 6, 5, 8, 3, 6, 1]}, "mean_frequency_cm-1": 182, "mean_frequency_by_element_cm-1": {"Tm": 105, "Cd": 100, "S": 240}, "debye_temperature_of_the_mean_frequency_K": 348, "widest_gap_cm-1": 24, "branch_groups": [{"branches": 18, "range_cm-1": [0, 167], "kinetic_energy_percent": {"Tm": 58, "Cd": 32}}, {"branches": 16, "range_cm-1": [191, 270], "kinetic_energy_percent": {"S": 92}}, {"branches": 8, "range_cm-1": [278, 346], "kinetic_energy_percent": {"S": 95}}], "zero_point_energy_meV_per_atom": 33.8, "vibrational_free_energy_meV_per_atom": {"50 K": 33, "100 K": 29, "200 K": 10, "298 K": -20, "600 K": -153, "1000 K": -389}, "vibrational_entropy_J_per_K_mol_atoms": {"50 K": 4.4, "100 K": 11.8, "200 K": 24.5, "298 K": 33.4, "600 K": 50.1, "1000 K": 62.7}, "isochoric_heat_capacity_J_per_K_mol_atoms": {"50 K": 7.2, "100 K": 14.7, "200 K": 21.2, "298 K": 23.1, "600 K": 24.5, "1000 K": 24.8}, "isochoric_specific_heat_at_298_K_J_per_g_K": 0.279, "mean_on_site_force_constant_N_per_m": {"Tm": 146, "Cd": 82, "S": 116}, "rms_displacement_along_one_axis_at_298_K_Å": {"Tm": 0.096, "Cd": 0.107, "S": 0.096}, "rms_displacement_along_one_axis_at_0_K_Å": {"Tm": 0.036, "Cd": 0.043, "S": 0.051}}, "structure": {"origin_choice": 2, "cell": {"a": 11.113}, "sites": [["Tm", "16c", 0, 0, 0], ["Cd", "8b", 0.375, 0.375, 0.375], ["S", "32e", 0.2422, 0.2422, 0.2422]], "relaxed_in": "r²SCAN", "starting_structure": "a calculated one from the Materials Project"}, "ground_state": {"method": "r²SCAN", "program": "our DFT code", "energy_above_hull_meV_per_atom": 0, "magnetic_order_without_4f_moments": "none"}, "notes_on_the_results": {"notes": ["The optical frequencies at Γ are without the shift of the longitudinal modes, which takes none above the highest.", "The zone's boundary is listed only where a wave doubles the cell. The softest mode there has 68% of its kinetic energy on Tm, 19% on S and 13% on Cd, and moves the atoms mostly across the wavevector.", "The remaining notes are on the crystal's structure and ground state.", "Learned potentials relaxed some other structures of this formula and put them higher, and DFT didn't calculate them, so one may still be lower."]}, "run_times": {"this_property": ["Our DFT code, r²SCAN single point (14 atoms, 4×4×4 k-mesh): 12 s on 4 vCPUs (AMD EPYC).", "Our DFT code, r²SCAN single point, 14 runs: from 10 s (14 atoms, 4×4×4 k-mesh) to 24 s (28 atoms, 32 k-points) on 16 vCPUs (AMD EPYC), summing to 4.2 min.", "Our DFT code, r²SCAN DFPT permittivity and Born charges with their ground state (14 atoms, 4×4×4 k-mesh, 6×6×6 k-mesh for the field's response in a reduced basis): 3.0 min on 16 vCPUs (AMD EPYC).", "phonopy, phonon spectrum and thermal properties from given force constants (14 atoms): 3 s on 4 vCPUs (AMD EPYC).", "phonopy, phonon density of states from given force constants (14 atoms): 2 s on 4 vCPUs (AMD EPYC).", "phonopy, phonon dispersion from given force constants (14 atoms): 1 s on 4 vCPUs (AMD EPYC).", "Together these used 2.0 vCPU-hours."]}}